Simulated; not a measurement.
{"formula": "Fr3PuF7", "space_group": "Cm", "property": "orbital make-up of the electronic states", "method": {"name": "r²SCAN+U (U = 1 eV on Pu), with Löwdin's projections of the states", "program": "dft", "known_error": "We haven't tested it with a U on an f shell, and without a U another choice of orbitals often changes a share by 10 to 60% of itself, and typically moves a centre by 0.1 eV, or by 0.3 for an early metal's d and 0.7 for a metal's p."}, "notes": ["The DFT code projects the states on free atoms' orbitals, made orthogonal by Löwdin's method, and our own script averages over energy, so counts and shares are approximate.", "A shell's centre is the mean energy of the middle 80% of its filled states, over all its element's atoms, and its marks are the means around their 10% and 90% points. Its count includes its share of the bonds, so a formally empty shell has one too.", "What a shell has below the lowest energy that is counted, as in the 2s bands of N, O and F, is left out, so its count can be short.", "Energies are from the valence-band top, and states are counted down to −12 eV. A shell may have gaps between its marks, so its centre is a mean and needn't be a level. Weight in a distant band can pull a mark far out, and the centre too.", "The U lowers the filled states of the shell that it acts on and raises the empty ones, so these figures depend on its size.", "In reality the 5f states of Pu are much changed by spin–orbit coupling and by correlation, which are left out, so their figures are only a rough guide.", "The shares of the highest filled and the lowest empty state are means over any states that are degenerate with them. Those within 0.3 eV can differ, since a flatter band nearby can outweigh that state.", "The rest of the states lies in shells that aren't named, such as most elements' outer s, or in no orbital, as between the atoms. Most metals' empty p shells aren't projected on, so their neighbours' counts and shares take in part of that weight.", "The d shell of Pu is wide enough to take in part of the neighbours' states, so its weight in the filled states can be too high.", "The remaining notes are on the crystal's structure and ground state.", "Nearly all the compounds of Fr from which the hull is built are copies of like elements' compounds, so a missing competing phase is likelier than usual.", "With spin–orbit coupling a gap in r²SCAN+U is usually too narrow, so it needn't be nearer the real one than the gap without.", "r²SCAN+U can choose the wrong magnetic order, or give one to a crystal that really has none."], "caution": "The crystal's structure or ground state is in some doubt; see the notes after the results.", "values": {"filled_shells": {"Pu 6d": {"electrons_per_atom": 1.2, "centre_eV": -3.36, "lower_mark_eV": -5.1, "upper_mark_eV": -2.7}, "Pu 5f": {"electrons_per_atom": 4.6, "centre_eV": -1.06, "lower_mark_eV": -2.9, "upper_mark_eV": -0.1}, "F 2p": {"electrons_per_atom": 5.6, "centre_eV": -2.42, "lower_mark_eV": -3.7, "upper_mark_eV": -1.4}}, "shares_within_0.3_eV_of_the_valence_band_top_percent": {"Pu 5f": 70, "F 2p": 27, "the rest": 3}, "shares_within_0.3_eV_of_the_conduction_band_bottom_percent": {"Pu 5f": 91, "F 2p": 7, "the rest": 2}, "shares_of_the_highest_filled_state_percent": {"Pu 5f": 68, "F 2p": 29, "the rest": 4}, "shares_of_the_lowest_empty_state_percent": {"Pu 5f": 93, "F 2p": 5, "the rest": 2}, "other_spins_edge_below_the_valence_band_top_eV": 1.12, "other_spins_edge_above_the_conduction_band_bottom_eV": 0.92, "top_and_bottom_have_opposite_spins": false}, "structure": {"cell": {"a": 10.23, "b": 9.258, "c": 7.651, "beta": 131.2}, "sites": [["Fr", "2a", 0, 0, 0], ["Fr", "4b", 0.0153, 0.2671, 0.5603], ["Pu", "2a", 0.5509, 0, 0.1032], ["F", "2a", 0.3674, 0, 0.1648], ["F", "2a", 0.7016, 0, 0.991], ["F", "2a", 0.8278, 0, 0.4553], ["F", "4b", 0.1161, 0.2813, 0.2666], ["F", "4b", 0.3844, 0.1551, 0.8159]], "relaxed_in": "r²SCAN+U (U = 1 eV on Pu)", "starting_structure": "a guess, made by putting other elements into another crystal's structure, with its cell estimated from like compounds, by learned potentials and a fit to DFT's volumes"}, "ground_state": {"method": "r²SCAN+U", "program": "dft", "energy_above_hull_meV_per_atom": 0, "magnetic_order": "ferromagnetic", "kind_of_order_is_decided_in_this_method": false}, "notes_on_the_results": {"notes": ["The remaining notes are on the crystal's structure and ground state.", "The ground state's moments on plutonium are the spins alone, without the orbital moments that spin–orbit coupling brings. The real moments on plutonium, and their order, may be quite different, or they may vanish.", "The magnetic order is undecided, since the lowest states are too close to rank with confidence.", "An order of the f orbitals strains the crystal by up to 1.0% and shifts atoms by up to 0.10 Å, which is averaged out in the structure that is given.", "The electrons with a U may settle in several states, and this is the lowest that a search found in this cell. An order of f orbitals can distort a crystal far more here than it really does."]}, "run_times": {"this_property": ["r²SCAN+U single point with density of states (11 atoms, 5×5×5 k-mesh, 10×10×10 k-mesh for the density of states, spin-polarised): 7.2 min on 16 vCPUs (Intel Xeon)."]}}